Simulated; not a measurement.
{"series": "Capture at the (-1/-2) level of La_Zr in Hf₀.₅Zr₀.₅O₂ in hafnia's polar orthorhombic form, with Hf and Zr in alternate (001) planes, alone and with a neighbouring defect", "what_changes": "the neighbour", "about": "These values are gathered from the members' own records, and the series may have further members that aren't given here. A pair of members is compared in the methods that have both. The methods disagree on it if two put it in opposite orders, each by more than any stated margin, and it's otherwise too close to tell if one is within that margin. Signs are counted likewise. A percentage is null where the mean size is within the margin. Agreement between methods doesn't show that they're right.", "quantities": [{"quantity": "the level above the valence band, in eV", "methods_and_checks": ["DFT, in supercells of 120 to 224 sites, with the screened hybrid HSE06, r²SCAN with 1/ε∞ of exact exchange (DD-r²SCAN), the middle-range hybrid HISS and plain r²SCAN. Each has its own band edges and its own curves, along the line between the two charges' minima. A small v is a vacancy. HSE06's levels passed their lab check, missing 55 measured ones, mostly in Si, Ge and GaN, by 0.13 eV on average (10% of the gap), while HISS's and r²SCAN's failed it. HSE06's differences within a host missed by 0.14 eV, nearly their own mean size, its only three in oxides were about 0.4 eV too shallow, and no gate oxide or silicon nitride was checked."], "members": [{"member": "La_Zr–v_O", "note": "It lies on site 1 of O's 4 kinds (1 Hf and 2 Zr at a mean 2.11 Å in the crystal). -2 is never the stable charge.", "HSE06": 5.25, "DD-r²SCAN": 5.65, "HISS": 6.0, "r²SCAN": 4.39}, {"member": "La_Zr–N_O", "note": "It lies on site 3 of O's 4 kinds (2 Hf and 2 Zr at a mean 2.19 Å in the crystal). -1 is never the stable charge. Its own record has further notes.", "HSE06": 2.19, "DD-r²SCAN": 2.65, "HISS": 2.89, "r²SCAN": 1.49}, {"member": "La_Zr–Mg_Hf", "note": "-2 is never the stable charge. Its own record has further notes.", "HSE06": 1.93, "DD-r²SCAN": 2.15, "HISS": 2.56, "r²SCAN": 0.92}, {"member": "Al_Hf–La_Zr", "note": "-1 is never the stable charge. Its own record has further notes.", "HSE06": 1.33, "DD-r²SCAN": 1.71, "HISS": 1.78, "r²SCAN": 0.71}, {"member": "Al_Zr–La_Zr", "note": "-1 is never the stable charge.", "HSE06": 1.31, "DD-r²SCAN": 1.68, "HISS": 1.77, "r²SCAN": 0.66}, {"member": "La_Zr–Ti_Hf", "HSE06": 3.9, "DD-r²SCAN": 4.17, "HISS": 4.11, "r²SCAN": 3.42}, {"member": "Ga_Hf–La_Zr", "note": "-1 is never the stable charge.", "HSE06": 1.24, "DD-r²SCAN": 1.61, "HISS": 1.68}, {"member": "La_Zr–Y_Hf", "note": "-1 is never the stable charge. Its own record has further notes.", "HSE06": 0.85, "DD-r²SCAN": 1.21, "HISS": 1.3}, {"member": "La_Hf–La_Zr", "note": "-1 is never the stable charge. Its own record has further notes.", "HSE06": 0.91, "DD-r²SCAN": 1.27, "r²SCAN": 0.31}, {"member": "La_Zr–La_Zr", "note": "-1 is never the stable charge if another defect of the same atoms counts at 0. Its own record has further notes.", "HSE06": 0.91, "DD-r²SCAN": 1.27, "r²SCAN": 0.31}, {"member": "La_Zr–Ta_Hf", "note": "-2 is never the stable charge. Its own record has further notes.", "HSE06": 5.17, "DD-r²SCAN": 5.64, "HISS": 6.03, "r²SCAN": 4.33}, {"member": "La_Zr–W_Hf", "HSE06": 4.87, "DD-r²SCAN": 5.21, "HISS": 5.52, "r²SCAN": 4.13}]}, {"quantity": "the mean of the two charges' relaxation energies, in eV", "methods_and_checks": ["DFT, in supercells of 120 to 224 sites, with the screened hybrid HSE06, r²SCAN with 1/ε∞ of exact exchange (DD-r²SCAN), the middle-range hybrid HISS and plain r²SCAN. Each has its own band edges and its own curves, along the line between the two charges' minima. A small v is a vacancy. These missed their lab check: 20 in HSE06, mostly in GaN, were too large by 0.17 eV on average (53% of their mean), as an offset and not a factor, though changes within a host were good to 28%."], "members": [{"member": "La_Zr–v_O", "note": "It lies on site 1 of O's 4 kinds (1 Hf and 2 Zr at a mean 2.11 Å in the crystal). -2 is never the stable charge. r²SCAN's rests on an extended curve.", "HSE06": 0.8, "DD-r²SCAN": 0.85, "r²SCAN": 0.73}, {"member": "La_Zr–N_O", "note": "It lies on site 3 of O's 4 kinds (2 Hf and 2 Zr at a mean 2.19 Å in the crystal). -1 is never the stable charge. Its own record has further notes.", "DD-r²SCAN": 1.11, "HISS": 1.17, "r²SCAN": 0.95}, {"member": "La_Zr–Mg_Hf", "note": "-2 is never the stable charge. Its own record has further notes. HSE06's, DD-r²SCAN's, HISS's and r²SCAN's rest on an extended curve. In r²SCAN the relaxation energy of La_Zr–Mg_Hf(-1) is from a calculated point that the curves leave out, where the carrier has partly spread.", "HSE06": 3.34, "DD-r²SCAN": 3.41, "HISS": 3.89}, {"member": "Al_Hf–La_Zr", "note": "-1 is never the stable charge. Its own record has further notes. HSE06's, DD-r²SCAN's, HISS's and r²SCAN's rest on an extended curve.", "DD-r²SCAN": 1.52, "HISS": 1.68}, {"member": "Al_Zr–La_Zr", "note": "-1 is never the stable charge. r²SCAN's rests on an extended curve.", "HSE06": 1.43, "DD-r²SCAN": 1.49, "HISS": 1.64, "r²SCAN": 1.13}, {"member": "La_Zr–Ti_Hf", "DD-r²SCAN": 1.1, "HISS": 1.2}, {"member": "Ga_Hf–La_Zr", "note": "-1 is never the stable charge. HSE06's, DD-r²SCAN's, HISS's and r²SCAN's rest on an extended curve.", "HSE06": 1.4, "DD-r²SCAN": 1.46, "HISS": 1.62, "r²SCAN": 1.1}, {"member": "La_Zr–Y_Hf", "note": "-1 is never the stable charge. Its own record has further notes. HSE06's, DD-r²SCAN's and r²SCAN's rest on an extended curve.", "HISS": 1.52}, {"member": "La_Hf–La_Zr", "note": "-1 is never the stable charge. Its own record has further notes. HSE06's and r²SCAN's rest on an extended curve.", "HSE06": 1.3, "DD-r²SCAN": 1.31, "HISS": 1.42}, {"member": "La_Zr–La_Zr", "note": "-1 is never the stable charge if another defect of the same atoms counts at 0. Its own record has further notes. HSE06's, DD-r²SCAN's and r²SCAN's rest on an extended curve.", "HSE06": 1.33, "DD-r²SCAN": 1.4, "HISS": 1.52}, {"member": "La_Zr–Ta_Hf", "note": "-2 is never the stable charge. Its own record has further notes. r²SCAN's rests on an extended curve.", "HSE06": 1.25, "r²SCAN": 1.09}, {"member": "La_Zr–W_Hf", "note": "HSE06's, DD-r²SCAN's, HISS's and r²SCAN's rest on an extended curve.", "HSE06": 1.3, "r²SCAN": 1.18}]}, {"quantity": "the classical barrier to capturing an electron, in eV, where the level is in the gap and the curves give one under 2.5", "methods_and_checks": ["DFT, in supercells of 120 to 224 sites, with the screened hybrid HSE06, r²SCAN with 1/ε∞ of exact exchange (DD-r²SCAN), the middle-range hybrid HISS and plain r²SCAN. Each has its own band edges and its own curves, along the line between the two charges' minima. A small v is a vacancy. These missed their lab check: half of 16 in HSE06 were 0.12 to 2.3 eV where the measured activation energy is under 0.09, so a high one doesn't show that the real capture is slow."], "members": [{"member": "La_Zr–v_O", "note": "It lies on site 1 of O's 4 kinds (1 Hf and 2 Zr at a mean 2.11 Å in the crystal). -2 is never the stable charge. r²SCAN's rests on an extended curve.", "HSE06": 0.05, "DD-r²SCAN": 0.0, "HISS": 0.04}, {"member": "La_Zr–N_O", "note": "It lies on site 3 of O's 4 kinds (2 Hf and 2 Zr at a mean 2.19 Å in the crystal). -1 is never the stable charge. Its own record has further notes."}, {"member": "La_Zr–Mg_Hf", "note": "-2 is never the stable charge. Its own record has further notes. HSE06's, DD-r²SCAN's, HISS's and r²SCAN's rest on an extended curve.", "HSE06": 0.02, "DD-r²SCAN": 0.0, "HISS": 0.04, "r²SCAN": 0.01}, {"member": "Al_Hf–La_Zr", "note": "-1 is never the stable charge. Its own record has further notes."}, {"member": "Al_Zr–La_Zr", "note": "-1 is never the stable charge."}, {"member": "La_Zr–Ti_Hf", "note": "DD-r²SCAN's and r²SCAN's rest on an extended curve.", "HSE06": 0.09, "r²SCAN": 0.01}, {"member": "Ga_Hf–La_Zr", "note": "-1 is never the stable charge."}, {"member": "La_Zr–Y_Hf", "note": "-1 is never the stable charge. Its own record has further notes."}, {"member": "La_Hf–La_Zr", "note": "-1 is never the stable charge. Its own record has further notes."}, {"member": "La_Zr–La_Zr", "note": "-1 is never the stable charge if another defect of the same atoms counts at 0. Its own record has further notes."}, {"member": "La_Zr–Ta_Hf", "note": "-2 is never the stable charge. Its own record has further notes. DD-r²SCAN's rests on an extended curve."}, {"member": "La_Zr–W_Hf", "note": "HSE06's, DD-r²SCAN's, HISS's and r²SCAN's rest on an extended curve.", "HSE06": 0.08, "DD-r²SCAN": 0.02, "HISS": 0.05}]}, {"quantity": "the classical barrier to capturing a hole, in eV, where the level is in the gap and the curves give one under 2.5", "methods_and_checks": ["DFT, in supercells of 120 to 224 sites, with the screened hybrid HSE06, r²SCAN with 1/ε∞ of exact exchange (DD-r²SCAN), the middle-range hybrid HISS and plain r²SCAN. Each has its own band edges and its own curves, along the line between the two charges' minima. A small v is a vacancy. These missed their lab check: half of 16 in HSE06 were 0.12 to 2.3 eV where the measured activation energy is under 0.09, so a high one doesn't show that the real capture is slow."], "members": [{"member": "La_Zr–v_O", "note": "It lies on site 1 of O's 4 kinds (1 Hf and 2 Zr at a mean 2.11 Å in the crystal). -2 is never the stable charge. HSE06's is over 2.5."}, {"member": "La_Zr–N_O", "note": "It lies on site 3 of O's 4 kinds (2 Hf and 2 Zr at a mean 2.19 Å in the crystal). -1 is never the stable charge. Its own record has further notes. HSE06's, DD-r²SCAN's and r²SCAN's rest on an extended curve."}, {"member": "La_Zr–Mg_Hf", "note": "-2 is never the stable charge. Its own record has further notes. r²SCAN's rests on an extended curve.", "HSE06": 0.08, "DD-r²SCAN": 0.04, "HISS": 0.06}, {"member": "Al_Hf–La_Zr", "note": "-1 is never the stable charge. Its own record has further notes. HSE06's, DD-r²SCAN's, HISS's and r²SCAN's rest on an extended curve.", "HSE06": 0.0, "DD-r²SCAN": 0.03, "HISS": 0.02, "r²SCAN": 0.02}, {"member": "Al_Zr–La_Zr", "note": "-1 is never the stable charge. HSE06's, DD-r²SCAN's, HISS's and r²SCAN's rest on an extended curve.", "HSE06": 0.0, "DD-r²SCAN": 0.05, "HISS": 0.03, "r²SCAN": 0.01}, {"member": "La_Zr–Ti_Hf"}, {"member": "Ga_Hf–La_Zr", "note": "-1 is never the stable charge. HSE06's, DD-r²SCAN's, HISS's and r²SCAN's rest on an extended curve.", "HSE06": 0.0, "DD-r²SCAN": 0.03, "HISS": 0.01, "r²SCAN": 0.03}, {"member": "La_Zr–Y_Hf", "note": "-1 is never the stable charge. Its own record has further notes. HSE06's, DD-r²SCAN's and r²SCAN's rest on an extended curve.", "HSE06": 0.01, "DD-r²SCAN": 0.0, "HISS": 0.0, "r²SCAN": 0.07}, {"member": "La_Hf–La_Zr", "note": "-1 is never the stable charge. Its own record has further notes. HSE06's, DD-r²SCAN's and r²SCAN's rest on an extended curve.", "HSE06": 0.01, "DD-r²SCAN": 0.0, "HISS": 0.0, "r²SCAN": 0.08}, {"member": "La_Zr–La_Zr", "note": "-1 is never the stable charge if another defect of the same atoms counts at 0. Its own record has further notes. HSE06's, DD-r²SCAN's and r²SCAN's rest on an extended curve.", "HSE06": 0.01, "DD-r²SCAN": 0.0, "HISS": 0.0, "r²SCAN": 0.06}, {"member": "La_Zr–Ta_Hf", "note": "-2 is never the stable charge. Its own record has further notes. HSE06's is over 2.5."}, {"member": "La_Zr–W_Hf", "note": "HSE06's is over 2.5."}]}]}